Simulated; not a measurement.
{"material": "amorphous SiO₂/largely crystalline HfO₂ with an oxide layer of 75% Pr and 25% P", "family": "dipole layers between amorphous silica and largely crystalline hafnia", "design": {"dopant": "Pr", "codopant": "P", "share": 25}, "added_cations_1e14_per_cm2": {"P": 1.81, "Pr": 5.44}, "method": "Learned potentials made this structure. NEP89 quenched the two films, and PET-MAD relaxed them, and then, with every mass set to 25 u, melted the middle of the stack at 5000 K, held it at 3200 K for 4.5 ps, cooled it to 1400 K in 9 ps and then to 100 K, and relaxed it. r²SCAN in our DFT code at 500 eV (PAW, Γ point, dipole correction) then relaxed it for up to 12 steps, towards 0.12 eV/Å. Atoms tagged 0 stayed where the potentials put them, and those tagged 2 moved as one body. The undoped stacks' and crystalline oxides' values were calculated beforehand in our DFT code, with the same PAW files. A threshold shift is the vacuum step of a blank, which is the same stack with a layer of HfO₂, less this stack's. The learned potential is poor for open 4f shells, so it melted La in place of Pr, and only the DFT relaxation tells the two apart. There Pr is trivalent, with its 4f electrons held in the core, so their levels are left out of the gap. In trials with P alone, no chain of bonds joined the silica to the hafnia in 3 of 16 cells. The shift of such a cell is that of two separate faces with the oxide between them, and not of a bonded gate stack.", "check_against_measurements": "This method missed its check: for six elements, differences between mean shifts were 0.32 V off, where 0.25 was allowed and predicting no change gives 0.44. That supports a large change's direction, and not its size. The other quantities are unchecked. No measured shift was compared for P. No measured shift was compared for Pr.", "limits": "There is no silicon channel, gate metal or fixed charge, and the layer was put at the interface by hand. The potentials have no explicit long-range electrostatics. PET-MAD's energies favour large dipoles more than r²SCAN's do, so it probably exaggerates differences between layers. The slab's free faces can set its gap. The melt's height is fixed by an assumed volume for each oxide, which the added thickness mostly repeats.", "note": "This is one small glass. Its step scatters from glass to glass by 0.6 to 1.2 V, depending on the layer, so only the mean of many is a prediction. A state's shares are as our DFT code divides it among the atoms, and another division would give other shares.", "caution": "Some of these results are doubtful; see the notes after them.", "zero_of_the_shifts": "The blank only adds HfO₂ to HfO₂, which should shift nothing, yet its vacuum step lies 0.26 ± 0.05 V from that of the stack with no layer, for an unknown cause. So the zero of these shifts is unsure by about that much, and those from the blank were mostly more negative than the measured ones.", "threshold_shift_of_all_cells_V": {"mean": -0.484, "standard_error": 0.085, "cells": 127, "mean_from_the_stack_with_no_layer": -0.223}, "r2SCAN": {"vacuum_step_hafnia_less_silica_eV": -1.033, "slab_gap_eV": 3.887, "highest_filled_state_shares": {"Si": 0.04, "O": 0.94, "Hf": 0.0, "Pr": 0.02, "P": 0.0}, "lowest_empty_state_shares": {"Si": 0.05, "O": 0.5, "Hf": 0.17, "Pr": 0.28, "P": 0.0}, "threshold_shift_V": -0.493, "largest_force_left_eV_per_angstrom": 0.107, "dopants": {"P": {"effective_coordination_number": 3.95, "oxygen_bond_angstrom": 1.552, "share_of_its_oxygens_on_Si": 0.0, "share_of_its_oxygens_on_Hf": 0.38}, "Pr": {"effective_coordination_number": 5.45, "oxygen_bond_angstrom": 2.445, "share_of_its_oxygens_on_Si": 0.37, "share_of_its_oxygens_on_Hf": 0.5}}, "Si_O_Si_bridges": 45, "oxygens_on_one_Si": 6, "O_O_bonds": 0}, "structure_from_the_learned_potentials": {"cell_angstrom": [10.5, 10.5, 30.0], "elements": "Si Si O O Si O Si O Si Si O O O O O O Si O O Si O O Si O O O O O Si O O O O Si O O Si Si O O Si O Si Si O O Si Si O O O O O O Si O O O O O O O Si O O Si O Si Si O O Si O O O Hf Hf O Hf Hf O Hf Hf O O O O O O Hf O O O O O O O O O Hf Hf O O O Hf Hf O O O Hf O O O O Hf O Hf O O Hf Hf O Hf Hf Hf Hf O O O O O Hf O Hf O O O O O Hf O O O Hf Pr P Pr O O O O O O O O Pr O Pr O O Pr O O Pr O P", "tags": "1010111100011110001000011011000000011001111000111010100111000110000100011122122211121221221112212221211211121222212111221211212111222211212111221111111111111111111111", "positions_angstrom": [[0.64, 3.454, 12.18], [3.743, 7.962, 6.333], [0.379, 10.15, 12.877], [6.683, 7.696, 8.228], [9.439, 5.972, 13.478], [1.428, 8.087, 9.565], [6.818, 9.977, 11.988], [2.728, 5.661, 9.458], [7.82, 4.75, 7.386], [2.595, 2.684, 7.662], [5.491, 1.182, 6.499], [5.72, 0.439, 12.822], [6.159, 6.057, 13.487], [7.224, 2.463, 17.377], [6.226, 9.93, 10.472], [7.615, 5.301, 8.904], [2.109, 6.927, 8.642], [10.08, 1.79, 8.498], [6.289, 6.671, 10.711], [6.416, 6.373, 9.112], [4.412, 10.348, 8.461], [3.906, 3.559, 7.981], [4.159, 0.345, 6.925], [8.358, 0.112, 11.98], [6.824, 8.478, 12.565], [9.396, 4.462, 7.222], [4.316, 2.868, 12.808], [4.262, 1.105, 10.786], [6.806, 7.455, 6.616], [1.114, 6.364, 7.51], [6.284, 1.548, 8.996], [2.072, 2.208, 9.098], [2.573, 7.153, 5.481], [4.028, 4.717, 9.102], [5.128, 5.672, 8.449], [0.037, 3.003, 10.773], [10.264, 7.756, 9.672], [6.64, 1.864, 7.43], [7.368, 5.939, 6.36], [2.124, 3.982, 11.84], [1.397, 0.709, 13.552], [10.353, 4.652, 12.895], [9.886, 10.159, 11.558], [9.496, 8.738, 6.688], [3.752, 9.564, 6.033], [1.523, 3.654, 6.989], [4.36, 1.265, 12.396], [0.58, 1.888, 9.719], [4.439, 3.994, 10.478], [0.493, 5.216, 5.293], [8.369, 6.289, 12.308], [6.892, 3.44, 7.153], [0.879, 2.26, 13.291], [9.544, 8.254, 8.249], [1.056, 6.641, 5.918], [10.42, 6.308, 10.293], [9.704, 8.743, 10.848], [0.354, 0.53, 10.566], [3.296, 7.754, 7.897], [2.926, 1.389, 6.772], [8.011, 1.134, 7.033], [1.367, 0.543, 15.152], [3.774, 4.198, 11.946], [10.473, 7.84, 5.736], [5.292, 7.533, 6.0], [9.605, 1.288, 7.004], [10.063, 10.273, 6.623], [5.283, 0.473, 9.672], [0.107, 3.94, 6.285], [7.954, 8.522, 6.146], [10.096, 2.412, 5.896], [6.84, 6.84, 12.267], [3.348, 2.075, 20.463], [0.737, 2.217, 17.26], [1.919, 4.052, 22.89], [8.639, 0.551, 24.272], [6.92, 2.545, 19.365], [4.637, 7.556, 22.697], [3.392, 0.553, 24.282], [6.053, 2.302, 23.171], [5.777, 5.862, 21.03], [1.961, 9.15, 19.265], [2.313, 1.943, 18.626], [9.89, 4.055, 22.686], [3.307, 1.972, 16.849], [9.888, 0.554, 22.69], [4.688, 2.306, 24.648], [5.819, 9.228, 21.045], [4.638, 0.556, 22.694], [0.806, 5.803, 23.172], [1.864, 5.967, 16.994], [7.972, 4.336, 20.013], [0.556, 2.378, 21.004], [9.887, 7.554, 22.687], [1.918, 7.555, 22.892], [6.087, 0.695, 19.188], [9.936, 2.305, 24.646], [7.496, 9.304, 24.696], [7.495, 5.799, 24.701], [6.779, 5.797, 19.134], [6.053, 9.303, 23.174], [5.521, 4.085, 19.024], [8.786, 1.966, 19.858], [2.245, 2.303, 24.707], [9.782, 7.726, 20.592], [9.978, 0.585, 20.61], [0.684, 0.422, 18.978], [2.246, 9.304, 24.706], [3.309, 9.281, 20.809], [3.39, 7.553, 24.284], [7.168, 0.553, 22.88], [4.638, 4.06, 22.696], [1.918, 0.553, 22.894], [8.736, 9.512, 20.311], [0.805, 2.302, 23.175], [5.794, 2.378, 21.087], [0.047, 0.207, 16.861], [8.414, 7.022, 19.356], [9.937, 9.299, 24.646], [8.642, 7.549, 24.273], [9.887, 3.99, 20.401], [7.494, 2.3, 24.695], [4.614, 0.398, 20.562], [4.478, 7.546, 20.564], [0.804, 9.302, 23.175], [1.831, 5.82, 19.169], [7.168, 4.053, 22.881], [3.079, 7.502, 18.968], [0.539, 7.577, 19.031], [5.72, 7.522, 18.929], [7.164, 7.551, 22.888], [3.39, 4.053, 24.283], [9.937, 5.8, 24.643], [8.641, 4.05, 24.271], [0.385, 5.799, 21.0], [2.663, 3.944, 18.952], [4.688, 5.804, 24.658], [0.672, 9.285, 21.03], [2.245, 5.804, 24.703], [4.214, 3.965, 20.572], [3.208, 5.738, 20.73], [7.388, 5.784, 17.216], [4.69, 9.305, 24.652], [6.051, 5.8, 23.179], [1.629, 6.573, 12.114], [2.925, 6.244, 15.803], [7.235, 9.291, 18.534], [3.01, 0.611, 13.134], [3.789, 5.706, 12.389], [1.685, 9.488, 17.178], [0.012, 7.156, 13.557], [6.386, 0.258, 16.396], [0.028, 4.794, 18.694], [3.416, 7.676, 15.714], [9.34, 9.103, 17.225], [6.441, 4.788, 15.301], [2.1, 5.701, 14.607], [3.66, 10.136, 16.315], [4.034, 5.172, 16.032], [8.841, 5.569, 14.924], [9.626, 6.653, 17.05], [6.866, 2.373, 14.972], [8.783, 1.039, 16.066], [1.942, 3.4, 15.74], [3.434, 0.129, 18.71], [7.293, 1.494, 16.141]]}, "structure_after_r2SCAN": {"cell_angstrom": [10.5, 10.5, 30.0], "elements": "Si Si O O Si O Si O Si Si O O O O O O Si O O Si O O Si O O O O O Si O O O O Si O O Si Si O O Si O Si Si O O Si Si O O O O O O Si O O O O O O O Si O O Si O Si Si O O Si O O O Hf Hf O Hf Hf O Hf Hf O O O O O O Hf O O O O O O O O O Hf Hf O O O Hf Hf O O O Hf O O O O Hf O Hf O O Hf Hf O Hf Hf Hf Hf O O O O O Hf O Hf O O O O O Hf O O O Hf Pr P Pr O O O O O O O O Pr O Pr O O Pr O O Pr O P", "tags": "1010111100011110001000011011000000011001111000111010100111000110000100011122122211121221221112212221211211121222212111221211212111222211212111221111111111111111111111", "positions_angstrom": [[0.673, 3.507, 12.088], [3.743, 7.962, 6.333], [0.385, 10.194, 12.832], [6.683, 7.696, 8.228], [9.451, 6.003, 13.383], [1.438, 8.085, 9.576], [6.834, 9.989, 11.958], [2.727, 5.655, 9.448], [7.82, 4.75, 7.386], [2.595, 2.684, 7.662], [5.491, 1.182, 6.499], [5.732, 0.453, 12.78], [6.156, 6.094, 13.444], [7.172, 2.586, 17.056], [6.223, 9.92, 10.45], [7.615, 5.301, 8.904], [2.109, 6.927, 8.642], [10.08, 1.79, 8.498], [6.273, 6.705, 10.692], [6.416, 6.373, 9.112], [4.412, 10.348, 8.461], [3.906, 3.559, 7.981], [4.159, 0.345, 6.925], [8.366, 0.132, 11.921], [6.855, 8.5, 12.549], [9.396, 4.462, 7.222], [4.302, 2.889, 12.784], [4.272, 1.132, 10.752], [6.806, 7.455, 6.616], [1.114, 6.364, 7.51], [6.284, 1.548, 8.996], [2.072, 2.208, 9.098], [2.573, 7.153, 5.481], [4.028, 4.717, 9.102], [5.128, 5.672, 8.449], [0.024, 2.989, 10.732], [10.266, 7.75, 9.662], [6.64, 1.864, 7.43], [7.368, 5.939, 6.36], [2.155, 4.009, 11.726], [1.425, 0.759, 13.45], [10.412, 4.72, 12.782], [9.888, 10.158, 11.521], [9.496, 8.738, 6.688], [3.752, 9.564, 6.033], [1.523, 3.654, 6.989], [4.39, 1.293, 12.352], [0.589, 1.87, 9.704], [4.491, 3.982, 10.45], [0.493, 5.216, 5.293], [8.368, 6.296, 12.223], [6.892, 3.44, 7.153], [0.939, 2.323, 13.207], [9.544, 8.254, 8.249], [1.056, 6.641, 5.918], [10.433, 6.285, 10.232], [9.708, 8.73, 10.838], [0.38, 0.498, 10.52], [3.296, 7.754, 7.897], [2.926, 1.389, 6.772], [8.011, 1.134, 7.033], [1.414, 0.621, 15.036], [3.8, 4.222, 11.896], [10.473, 7.84, 5.736], [5.292, 7.533, 6.0], [9.605, 1.288, 7.004], [10.063, 10.273, 6.623], [5.289, 0.471, 9.662], [0.107, 3.94, 6.285], [7.954, 8.522, 6.146], [10.096, 2.412, 5.896], [6.844, 6.864, 12.238], [3.364, 2.152, 20.182], [0.737, 2.313, 17.05], [1.908, 4.143, 22.6], [8.628, 0.642, 23.982], [6.92, 2.642, 19.07], [4.626, 7.648, 22.407], [3.381, 0.644, 23.992], [6.042, 2.394, 22.881], [5.77, 5.958, 20.754], [1.958, 9.225, 19.008], [2.325, 2.032, 18.355], [9.879, 4.146, 22.396], [3.344, 2.074, 16.608], [9.878, 0.645, 22.4], [4.677, 2.398, 24.358], [5.827, 9.312, 20.753], [4.627, 0.648, 22.404], [0.795, 5.894, 22.882], [1.859, 6.02, 16.742], [7.962, 4.424, 19.75], [0.551, 2.468, 20.718], [9.876, 7.646, 22.397], [1.907, 7.646, 22.602], [6.119, 0.786, 18.912], [9.925, 2.397, 24.356], [7.485, 9.395, 24.406], [7.485, 5.89, 24.411], [6.768, 5.893, 18.882], [6.042, 9.394, 22.884], [5.516, 4.178, 18.736], [8.798, 2.064, 19.529], [2.234, 2.395, 24.417], [9.774, 7.829, 20.31], [9.962, 0.682, 20.327], [0.689, 0.495, 18.724], [2.236, 9.395, 24.416], [3.312, 9.376, 20.542], [3.38, 7.645, 23.994], [7.157, 0.644, 22.59], [4.627, 4.152, 22.406], [1.907, 0.645, 22.604], [8.738, 9.612, 20.021], [0.794, 2.394, 22.885], [5.8, 2.476, 20.793], [0.038, 0.262, 16.665], [8.39, 7.13, 19.092], [9.926, 9.391, 24.356], [8.631, 7.641, 23.983], [9.871, 4.073, 20.112], [7.484, 2.392, 24.405], [4.632, 0.484, 20.267], [4.467, 7.634, 20.286], [0.793, 9.394, 22.885], [1.824, 5.905, 18.921], [7.157, 4.144, 22.591], [3.063, 7.574, 18.716], [0.528, 7.661, 18.764], [5.694, 7.612, 18.641], [7.154, 7.642, 22.598], [3.38, 4.144, 23.993], [9.926, 5.892, 24.353], [8.63, 4.142, 23.981], [0.38, 5.883, 20.716], [2.652, 4.032, 18.692], [4.677, 5.895, 24.368], [0.662, 9.376, 20.756], [2.234, 5.895, 24.413], [4.212, 4.049, 20.284], [3.206, 5.82, 20.469], [7.374, 5.872, 16.986], [4.679, 9.397, 24.362], [6.04, 5.892, 22.889], [1.65, 6.568, 12.057], [2.934, 6.288, 15.569], [7.227, 9.349, 18.27], [3.035, 0.611, 13.057], [3.824, 5.732, 12.302], [1.654, 9.521, 16.948], [-0.01, 7.21, 13.496], [6.406, 0.309, 16.157], [-0.009, 4.911, 18.412], [3.396, 7.724, 15.458], [9.307, 9.173, 17.004], [6.48, 4.736, 15.192], [2.11, 5.729, 14.379], [3.63, 10.215, 16.068], [4.04, 5.223, 15.807], [8.874, 5.514, 14.803], [9.605, 6.714, 16.849], [6.889, 2.378, 14.665], [8.794, 1.127, 15.852], [1.946, 3.485, 15.514], [3.442, 0.193, 18.431], [7.297, 1.548, 15.874]]}, "notes_on_the_results": {"known_limit": "Where our DFT code holds a lanthanide's 4f shell in the core, it uses pslibrary's PAW files with an added f projector. That projector was set by agreement with VASP, so a repeat in VASP isn't wholly independent. "}, "run_times": ["melt and quench of 2 cells with the learned potential PET-MAD, 64 runs (166 atoms): 2,110 to 5,185 s each on 4 vCPUs (AMD EPYC, Intel Xeon).", "r²SCAN relaxation in our DFT code, 127 runs (166 atoms): 153 to 1,042 s each on 16 vCPUs (AMD EPYC, Intel Xeon).", "HSE06 single point in our DFT code, 4 runs (166 atoms): 473 to 722 s each on 16 vCPUs (AMD EPYC)."]}